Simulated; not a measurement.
{"formula": "Rb2CdPuO6", "space_group": "Fm-3m", "property": "magnetic ground state among collinear orders", "method": {"name": "r²SCAN", "program": "dft", "known_error": "On compounds of Ce, Yb and the actinides in our tests, it told rightly whether a magnet has a net moment or is an antiferromagnet in 29 of 41, and gave moments to 30 of 43 that have no magnetic order."}, "notes": ["The moments are spins alone, and a site's is that within a sphere whose radius is about 0.4 of its atom's shortest bond.", "The values with spin–orbit coupling rest on a further run, with no atom moved and the spins started along c. All the others leave it out. A small change in an actinide's spin doesn't show that the coupling matters little.", "A partly filled 5f shell has several states in r²SCAN, and a calculation can end in one that is up to 0.1 eV per atom above the lowest, with another gap and another ranking of the magnetic orders.", "The moments on plutonium are the spins alone, without the orbital moment, which opposes the spin and is usually as large or larger. The real moments on plutonium, and their order, may be quite different, or they may vanish.", "The fillings of the 5f orbitals in these states weren't compared, so some of the difference between them may not be a coupling of the spins.", "r²SCAN can give a metal moments that are too large, or that the real one lacks, and can choose the wrong order."], "caution": "Some of these results are doubtful; see the notes after them.", "structure": {"cell": {"a": 8.511}, "sites": [["Rb", "8c", 0.25, 0.25, 0.25], ["Cd", "4a", 0, 0, 0], ["Pu", "4b", 0.5, 0.5, 0.5], ["O", "24e", 0.2682, 0, 0]], "relaxed_in": "r²SCAN", "starting_structure": "a calculated one from the Alexandria database"}, "values": {"magnetic_order": "ferromagnetic", "kind_of_order_is_decided_in_this_method": true, "net_moment_μB_per_formula_unit": 2.0, "magnetisation_T": 0.15, "site_moments_μB": {"Pu": 1.16, "O": 0.09}, "spin_polarisation_at_fermi_level_percent": -100, "whole_band_gap_of_the_insulating_spin_eV": 2.2, "with_spin_orbit": {"sizes_of_spin_moments_μB": {"Pu": 1.12}, "net_spin_moment_μB_per_formula_unit": 1.75}, "without_it_on_the_same_k_points": {"sizes_of_spin_moments_μB": {"Pu": 1.17}, "net_spin_moment_μB_per_formula_unit": 2.0}, "list_of_orders": [{"order": "parallel spins", "energy_meV_per_magnetic_atom": 0}, {"order": "spins opposed in 1/4 of the Pu–Pu pairs at 6.02 Å", "energy_meV_per_magnetic_atom": 26}, {"order": "spins opposed in 2/3 of the Pu–Pu pairs at 6.02 Å", "energy_meV_per_magnetic_atom": 58}, {"order": "spins opposed in half of the Pu–Pu pairs at 6.02 Å", "energy_meV_per_magnetic_atom": 63}]}, "ground_state": {"method": "r²SCAN", "program": "dft", "energy_above_hull_meV_per_atom": 64}, "notes_on_the_results": {"notes": ["By their coarse meshes of k-points, the list's energies can be several meV off.", "The polarisation is averaged over about 0.1 eV, and is negative since it favours the minority spin.", "This is the lowest state found from nine collinear starts. The list's distances and energies, per Pu, are from rougher runs with fewer k-points, on the structure relaxed from parallel spins. With the full k-points, the best other state of short period (spins opposed in 2/3 of the pairs at 6.02 Å) lies 61 meV per Pu higher. An order that turns over less often, as with two layers up and two down, or unevenly, as with one spin in four, lies closer to parallel spins, at +24 meV per Pu with the full k-points, but isn't counted as the best other state. The list leaves out the state without moments, which lies at +242.", "It is a half-metal, with its gap in the majority spin. r²SCAN puts the filled 5f levels of plutonium too high and the empty ones too low, which can close a gap, and then makes its magnetic order and spin polarisation unreliable. Such salts are usually insulators, so the real crystal may well have a gap."]}}